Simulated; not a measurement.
{"formula": "KSbCl4", "space_group": "C2/c", "property": "Mössbauer parameters", "of": {"nucleus": "121Sb"}, "method": {"name": "r²SCAN+rVV10", "program": "dft", "known_error": "In our tests its isomer shifts missed 16 measured ones by 0.5 mm/s on average, and its quadrupole couplings missed 83 measured ones of various elements, three of them Sb's, by 10% in the median."}, "notes": ["The parameters are for atoms at rest. Velocities are for the γ ray of 37.13 keV. The coupling is eQVzz, for the ground level's tabulated quadrupole moment Q of −543 mb (Stone, IAEA, INDC(NDS)-0833, 2021).", "The isomer shift is against InSb, from the density at the nucleus by a straight line that is fitted to the measured shifts of 16 sites. In our tests that line put InSb itself at +0.47 mm/s, and not at zero. How well it ranks similar crystals hasn't been tested.", "Spin–orbit coupling is left out, which can move the gradients at and beside Sb. In our tests it moved some heavy elements' by next to nothing, and Bi's in Bi₂Se₃ by over half.", "The remaining notes are on the crystal's structure and ground state.", "The gap of a halide in r²SCAN+rVV10 is typically 25 to 35% too narrow, by our tests."], "caution": "The crystal's structure or ground state is in some doubt; see the notes after the results.", "values": {"sites": {"Sb": {"isomer_shift_mm_per_s": -6.77, "quadrupole_coupling_mm_per_s": 8.12, "Vzz_1e21_V_per_m2": -18.5, "asymmetry": 0.21, "Vzz_axis": "along b"}}}, "structure": {"cell": {"a": 8.919, "b": 13.855, "c": 6.447, "beta": 117.79}, "sites": [["K", "4e", 0, 0.1193, 0.25], ["Sb", "4e", 0, 0.4387, 0.25], ["Cl", "8f", 0.2794, 0.4292, 0.2103], ["Cl", "8f", 0.1087, 0.3208, 0.5586]], "relaxed_in": "r²SCAN+rVV10", "starting_structure": "a calculated one from the Alexandria database"}, "ground_state": {"method": "r²SCAN+rVV10", "program": "dft", "energy_above_hull_meV_per_atom": 25, "magnetic_order": "none"}, "notes_on_the_results": {"notes": ["By Löwdin's projections, Sb's valence shell holds 1.85 s and 2.09 p electrons, of which the p orbital along the axis of Vzz holds 0.79 electrons, and the two across it 0.65 each on average. These counts move charge from anions to cations, so they compare only between sites with like neighbours, and to about 0.03 electron. In our tests an imbalance of under 0.2 electron followed the gradient poorly. In a few test crystals an s electron was worth about −19 mm/s of shift, and a p electron +1.", "The remaining notes are on the crystal's structure and ground state.", "The crystal's relaxation moved far from the starting structure."]}, "run_times": {"this_property": ["r²SCAN+rVV10 single point with electric field gradients (12 atoms, 105 k-points): 8 s on 16 vCPUs (AMD EPYC).", "r²SCAN+rVV10 single point (12 atoms, 105 k-points): 9 s on 16 vCPUs (AMD EPYC).", "Together these used 4.5 vCPU-minutes."]}}